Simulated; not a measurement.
{"formula": "Y4CoPt3", "space_group": "Pmm2", "property": "magnetic ordering temperature, exchange couplings and magnons", "method": {"name": "r²SCAN linear response, with a classical Monte Carlo", "program": "The DFT code and UppASD 6.0.2"}, "notes": ["The spins are turned slightly, with all the electrons free to relax, and the energy is mapped on E = −Σ J e·e over pairs of unit vectors, so a positive J favours parallel spins.", "The Curie–Weiss temperature is much rougher than an ordering temperature, and can have the wrong sign where couplings compete.", "A coupling's neighbours are the number of such pairs that an atom of its first site has, on average.", "An element's sites are numbered as they come in the structure.", "The values leave out spin–orbit coupling.", "The remaining notes are on the crystal's structure and ground state.", "r²SCAN puts the magnetic metals Cr, Fe and Co too low in energy beside many of their compounds, so one that has been made can seem unstable, most of all where that element is among its competing phases.", "r²SCAN can give a metal moments that are too large, or that the real one lacks, and can choose the wrong order."], "caution": "Some of these results are doubtful; see the notes after them.", "values": {"curie_temperature_K": 314, "mean_field_temperature_K": 462, "curie_weiss_temperature_K": 462, "model_keeps_the_order": true, "magnon_bandwidth_meV": 331, "mean_spins_with_what_they_induce_μB": {"Co": 1.23}, "chief_couplings": [{"pair": "Co–Co", "distance_Å": 3.86, "neighbours": 2, "J_meV": 30.5}, {"pair": "Co–Co", "distance_Å": 4.26, "neighbours": 2, "J_meV": 17.7}, {"pair": "Co–Co", "distance_Å": 5.75, "neighbours": 4, "J_meV": 1.5}, {"pair": "Co–Co", "distance_Å": 7.72, "neighbours": 2, "J_meV": 2.7}, {"pair": "Co–Co", "distance_Å": 12.18, "neighbours": 8, "J_meV": 0.3}]}, "structure": {"cell": {"a": 3.862, "b": 4.258, "c": 10.744}, "sites": [["Y", "1a", 0, 0, 0], ["Y", "1b", 0, 0.5, 0.2841], ["Y", "1c", 0.5, 0, 0.5037], ["Y", "1d", 0.5, 0.5, 0.782], ["Pt", "1a", 0, 0, 0.7302], ["Pt", "1b", 0, 0.5, 0.5541], ["Pt", "1c", 0.5, 0, 0.2178], ["Co", "1d", 0.5, 0.5, 0.0748]], "relaxed_in": "r²SCAN", "starting_structure": "a guess, made by putting other elements into a known structure and scaling its cell"}, "ground_state": {"method": "r²SCAN", "program": "dft", "energy_above_hull_meV_per_atom": 61, "magnetic_order": "ferromagnetic"}, "notes_on_the_results": {"notes": ["In this calculation it is a metal. The moment on Y1 (0.28 μB) counts as induced, and not as a spin. Induced moments are by Hirshfeld's partitioning.", "All of one atom's couplings add up to: Co +119 meV. The model fades them out between 12 and 24 Å, and each sum is of the faded ones, though the chief couplings are given whole.", "In the model this order is stable against every small turn, so no spiral, canting or other order lies lower.", "The magnons are from linear spin-wave theory without anisotropy, and the stiffness D of ħω = Dq² is 948 meV Å². That is an exchange stiffness A of 2.7 pJ/m. But the long waves depend too much on distant couplings for that to be given as a value. The higher magnons would be broadened by the electrons' spin flips.", "The response is on a k-mesh of 624 points, with a smearing of 0.1 eV.", "A metal's distant couplings converge slowly. In our test on 142 metals of up to 16 atoms, by the force theorem, a k-mesh 1.5 times as fine, with the couplings faded out by 36 Å, changed the mean-field temperature by a median 1%. It changed those stiffnesses and magnon speeds that we would give as values by a median 3%, and one in ten by over 14%, and it reversed the order's stability against small turns in 9 of the metals."]}, "run_times": {"this_property": ["r²SCAN single point (8 atoms, 80 k-points, spin-polarised, light settings): 15 s on 4 vCPUs (AMD EPYC).", "r²SCAN single point with exchange couplings (8 atoms, 624 k-points, spin-polarised): 11 min on 16 vCPUs (Intel Xeon).", "UppASD, classical Heisenberg Monte Carlo temperature scan with the model's ground state and spin waves (1 spin and 165 couplings per cell, supercells of some thousands of spins): 4.8 min on 2 vCPUs (AMD EPYC).", "Together these used 3.1 vCPU-hours."]}}